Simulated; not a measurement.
{"formula": "NiIn", "space_group": "P6/mmm", "property": "surface energy and work function", "of": {"face": "(1 0 -1 1)", "terminations": ["In, with NiIn at 0.52 Å beneath it as cut", "2 Ni, with In at 1.04 Å beneath it as cut"]}, "method": {"name": "r²SCAN on a slab", "program": "dft", "known_error": "In our r²SCAN tests, work functions were 0.2 eV too low on average and up to 0.7 (37 faces of 16 crystals), and five elements' mean surface energies within 21% of measurement; compounds' are untested."}, "notes": ["The slab has no spin, so any moment that Ni would take up at the face is left out.", "The surface stress is rough: in our test on one face of a metal, it went from 0.8 to 1.9 N/m with the mesh and the thickness.", "The cut breaks 24.5 Ni–In (2.61 to 2.64 Å), 6.1 Ni–Ni (2.61 Å) and 3.1 In–In (3.02 Å) bonds per nm², for the two new faces together.", "The slab's two sides differ, so its energy and stress are their means, and any pair of numbers is in the order of the terminations.", "The slab is bare and stoichiometric. A learned potential (PET-OMat) chose its cut and starting positions, from which r²SCAN relaxed it, with its middle held. A reconstruction may have been missed, and no other thickness was tried."], "caution": "The crystal's structure or ground state is in some doubt; see the notes after the results.", "values": {"mean_surface_energy_J_per_m2": 1.45, "work_function_eV": [4.12, 4.43], "mean_tensile_surface_stress_averaged_over_directions_N_per_m": 1.0, "outer_atoms_move_out_from_slab_middle_A": [{"In": 0.0}, {"Ni": -0.25}]}, "structure": {"cell": {"a": 5.222, "c": 4.323}, "sites": [["Ni", "3f", 0.5, 0, 0], ["In", "1a", 0, 0, 0], ["In", "2d", "1/3", "2/3", 0.5]], "relaxed_in": "r²SCAN", "starting_structure": "a calculated one from the Materials Project", "slab": {"atoms": 30, "thickness_A": 15.6, "surface_cell": {"a": 5.22, "b": 6.78, "gamma": 67.3}}}, "ground_state": {"method": "r²SCAN", "program": "dft", "energy_above_hull_meV_per_atom": 0, "magnetic_order": "none"}, "notes_on_the_results": {"notes": ["Another cut of this face gives 1.44 J/m².", "The remaining notes are on the crystal's structure and ground state.", "Learned potentials relaxed some other structures of this formula and put them higher, and DFT didn't calculate them, so one may still be lower."]}, "run_times": {"this_property": ["The learned potential PET-OMat, screening and relaxations of candidate slabs, 3 runs (at most 112 atoms): from 28 s (1 face) to 2.2 min (12 faces) on 16 vCPUs (Intel Xeon), summing to 3.3 min.", "r²SCAN relaxation in a fixed cell, 6 runs (cell with vacuum): from 53 s (24 atoms, 49 k-points, 4 steps) to 13 min (60 atoms, 21 k-points, 4 steps) on 16 vCPUs, summing to 30 min.", "r²SCAN single point, 8 runs: from 33 s (24 atoms, 121 k-points, cell with vacuum) to 3.0 min (60 atoms, 55 k-points, cell with vacuum) on 16 vCPUs, summing to 11 min.", "r²SCAN single point, 3 runs (6 atoms): from 19 s (1,815 k-points) to 1.8 min (2,541 k-points) on 4 vCPUs (Intel Xeon), summing to 3.5 min.", "Together these used 12 vCPU-hours.", "These runs were for 6 cuts of its faces together."]}}